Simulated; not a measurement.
{"formula": "Cu3PSe2S2", "space_group": "Pmn2_1", "property": "point defect", "of": {"defect": "Se vacancy", "site": ["Se", "2a", 0, 0.1435, 0.6127]}, "method": {"name": "r²SCAN supercell at one k-point, searched from several starting structures in PBEsol, corrected for its size, and set against HSE06's band edges", "program": "VASP 6.6.1, with our DFT code for the band edges and the permittivity, and pydefect 0.10.1 for the correction", "known_error": "Seven anion vacancies' levels were 0.6 eV from measured ones on average; formation energies were 0.5 eV off for Schottky and Frenkel pairs, nearly all in halides, and a like calculation of neutral oxygen vacancies was 0.8 eV off."}, "notes": ["The remaining notes are on the crystal's structure and ground state.", "r²SCAN puts Cu's and Ag's filled d levels too high, so such a compound's gap is typically 0.6 to 1.1 eV too narrow, and can close."], "caution": "Some of these results are doubtful; see the notes after them.", "values": {"host_band_gap_eV": 1.57, "stable_charges": [0], "further_charges_may_be_stable": true, "transition_levels": [], "formation_energy_with_fermi_level_at_valence_band_top_eV": {"0": 0.92}, "formation_energy_with_fermi_level_in_mid_gap_eV": 0.92, "growth_for_these_energies": {"favours_the_defect": "most", "chemical_potentials_from_elements_at_0_K_eV": {"Se": -0.26}, "in_equilibrium_with": ["the phases into which the crystal would decompose, in its place", "solid Cu₃PS₄ from the Materials Project", "solid Cu₃PSe₃S from our own calculations", "solid CuP₂ from the Materials Project", "solid Cu₃Se₂ from the Materials Project"]}, "opposite_growth": {"chemical_potentials_from_elements_at_0_K_eV": {"Se": 0.0}, "in_equilibrium_with": ["the phases into which the crystal would decompose, in its place", "elemental Se"], "adds_to_formation_energy_eV": 0.26}}, "structure": {"cell": {"a": 7.371, "b": 6.509, "c": 6.238}, "sites": [["Cu", "2a", 0, 0.1721, 0], ["Cu", "4b", 0.2476, 0.3406, 0.4621], ["P", "2a", 0, 0.8188, 0.492], ["Se", "2a", 0, 0.1435, 0.6127], ["Se", "2a", 0, 0.8241, 0.1311], ["S", "4b", 0.2348, 0.6623, 0.6016]], "relaxed_in": "r²SCAN", "starting_structure": "a calculated one from the Materials Project"}, "ground_state": {"method": "r²SCAN", "program": "our DFT code", "energy_above_hull_meV_per_atom": 19, "magnetic_order": "none"}, "notes_on_the_results": {"notes": ["Charges from +2 to 0 were calculated, in a supercell of 64 atoms whose images lie 11.6 Å apart. There, at one mean-value k-point, away from Γ, VASP relaxed seven defect structures with PBEsol, and then, with r²SCAN, the best at each charge that the defect held. A relaxation stops, often at its first step in the second functional, once it is predicted to gain under 4 meV more in the first or 8 meV in the second, and that gain is counted. One that runs out of steps may have up to 50 meV left. The size correction (after Kumagai and Oba) uses a static permittivity of 11.4 to 11.8 by axis. Of two sites it is on the one that is lowest at a charge of +2, by 0.33 eV in PBEsol. Its other charges were started only there, and on another site its levels may differ.", "Aligned by the mean electrostatic potential, HSE06's valence-band top lies 0.56 eV below r²SCAN's, and its conduction-band bottom 0.20 eV above r²SCAN's, whose gap is 0.81 eV with the supercell's settings. Unless it is said below, a deep level stays put while those edges move, so its depth changes by that edge's shift.", "The defect is neutral at every Fermi level, with no level in the gap.", "At a charge of 0, its nearest P (at first 2.24 Å away) moves about 0.25 Å inwards, and its 3 nearest Cu (at first 2.42 Å away) move about 0.7 Å outwards.", "These energies put the crystal 19 meV per atom above its competing phases of other formulas, which is within the functional's error, so it is taken as level with them, which narrows the chemical potentials' range or fixes them.", "No run was made at a negative charge, since the search stops where PBEsol shows no level of the defect's own for more electrons, so such a state isn't ruled out."]}, "run_times": {"this_property": ["Our DFT code, r²SCAN single point (16 atoms, 36 k-points): 16 s on 4 vCPUs (Intel Xeon Platinum 8488C).", "Our DFT code, HSE06 single point with band energies (16 atoms, 54 k-points, bands at 3 k-points): 4.8 min on 16 vCPUs (Intel Xeon).", "Our DFT code, r²SCAN single point with band energies (16 atoms, 64 k-points, bands at 4 k-points): 5 s on 16 vCPUs (AMD EPYC).", "Our DFT code, r²SCAN DFPT Γ-point phonons, permittivity and Born charges with their ground state (16 atoms, 96 k-points, 504-point k-mesh for the density and further k-points of its own for the field's response): 4.5 min on 16 vCPUs (AMD EPYC).", "pydefect, finite-size charge corrections, 4 runs: 2 s each on 4 vCPUs (Intel Xeon), summing to 8 s.", "Its runs, timed or not, include those on the perfect crystal, and any on an element, but not those behind its hull of competing phases."]}}